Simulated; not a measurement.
{"formula": "RbPtPaS3", "space_group": "Cmcm", "property": "relaxed structure and formation energy", "method": {"name": "r²SCAN+rVV10", "program": "dft", "known_error": "On compounds of Pa to Cm in our tests, with or without rVV10, it missed over 50 measured formation enthalpies by 0.07 to 0.08 eV per atom and 147 volumes by 2.2% on average. Its competing phases and elements may have used any of our builds. Put on one zero, their energies agreed within 0.13 meV per atom in nine of ten, but about one magnetic run in fifty ended in another state."}, "notes": ["A learned potential took the relaxation's first steps, and DFT finished it. No distortion of lower symmetry was looked for, except any that an order of spins or orbitals brings, so the crystal may be unstable against one.", "The values with spin–orbit coupling rest on a further run, with no atom moved. All the others leave it out. With Pa to Cm we haven't tested the coupling's effect on the formation energy against measurement, and it can differ much between functionals and between programs.", "The hull is built from a list of measured and predicted phases of these elements, in the same method. Most of those were relaxed by a learned potential and then loosely by DFT, which in a few left the potential's cell as it was.", "In our tests the cohesive energies of 22 transition metals missed by 0.4 eV per atom on average, and a compound carries its elements' errors in proportion.", "In our tests the cohesive energies of Th to Cm missed by up to 1 eV per atom.", "A label such as S1 counts that element's sites, in the structure's order.", "The formation energy is relative to bcc Rb, fcc Pt, tetragonal Pa and orthorhombic S₈.", "Our list of phases has no other structure of this formula, so none was compared.", "Few compounds of Pa have been made, so a missing competing phase is likelier than usual.", "Protactinium has no stable isotope, so this crystal is radioactive.", "Its two gaps alone don't show whether spin–orbit coupling has inverted the bands.", "With spin–orbit coupling a gap in r²SCAN+rVV10 is usually too narrow, unless the bands are inverted, so it needn't be nearer the real one than the gap without."], "caution": "Some of these results are doubtful; see the notes after them.", "structure": {"cell": {"a": 3.969, "b": 14.463, "c": 10.084}, "sites": [["Rb", "4c", 0, 0.2545, 0.25], ["Pt", "4c", 0, 0.5325, 0.25], ["Pa", "4a", 0, 0, 0], ["S", "4c", 0, 0.9359, 0.25], ["S", "8f", 0, 0.3762, 0.5501]], "relaxed_in": "r²SCAN+rVV10", "before_relaxation": {"source": "a calculated one from the Alexandria database", "space_group": "Cmcm", "cell": {"a": 4.011, "b": 14.9, "c": 10.168}, "sites": [["Rb", "4c", 0, 0.2538, 0.25], ["Pt", "4c", 0, 0.5313, 0.25], ["Pa", "4a", 0, 0, 0], ["S", "4c", 0, 0.9378, 0.25], ["S", "8f", 0, 0.3806, 0.5499]]}}, "values": {"formation_energy_eV_per_atom": -1.509, "energy_above_hull_meV_per_atom": 10, "cohesive_energy_eV_per_atom": 5.35, "band_gap_eV": 0.61, "gap_is_direct": false, "least_direct_gap_eV": 0.74, "density_g_per_cm3": 6.97, "volume_Å3_per_atom": 24.12, "magnetic_order": "none", "formation_energy_with_spin_orbit_eV_per_atom": -1.503, "band_gap_with_spin_orbit_eV": 0.45, "least_direct_gap_with_spin_orbit_eV": 0.6, "dimensions_of_bonding": 3, "is_polar": false, "nearest_neighbours_Å": {"Pt–S": 2.41, "Pa–S": 2.69, "Rb–S": 3.29}, "neighbours": {"Rb": "8 S (2 at 3.29, 4 at 3.40 and 2 at 3.50 Å)", "Pt": "4 S (2 at 2.41 and 2 at 2.43 Å) and 4 Pa at 3.24 Å [PtS₄ tetrahedron]", "Pa": "6 S (2 at 2.69 and 4 at 2.72 Å) and 4 Pt at 3.24 Å [PaS₆ octahedron, angles 86 to 94°]", "S1": "2 Pt at 2.43 Å (110° apart), 2 Pa at 2.69 Å and 2 Rb at 3.29 Å", "S2": "1 Pt at 2.41 Å, 2 Pa at 2.72 Å and 3 Rb (2 at 3.40 and 1 at 3.50 Å)"}, "shortest_distances_of_other_pairs_Å": {"Rb–Pt": 3.78, "Rb–Rb": 3.97, "Pt–Pt": 3.97, "Pa–Pa": 3.97}, "lowest_mixture_of_other_formulas": [{"formula": "RbPaS3", "space_group": "Pm-3m", "share_of_atoms": 0.667, "formation_energy_eV_per_atom": -1.804, "structure_is_from": "OQMD"}, {"formula": "PaPt5", "space_group": "F-43m", "share_of_atoms": 0.133, "formation_energy_eV_per_atom": -0.798, "structure_is_from": "the Materials Project"}, {"formula": "PtS", "space_group": "P4_2/mmc", "share_of_atoms": 0.111, "formation_energy_eV_per_atom": -0.518, "structure_is_from": "the Materials Project"}, {"formula": "Rb3PaS4", "space_group": "P2/c", "share_of_atoms": 0.089, "formation_energy_eV_per_atom": -1.719, "structure_is_by_analogy": true}], "energy_above_that_mixture_meV_per_atom": 10}, "notes_on_the_results": {"notes": ["With a gap as narrow as this crystal's, r²SCAN+rVV10 can put the wrong valley lowest, as it does in Ge.", "Through its 4 S, Pt shares edges with 4 Pa, and corners with 2 Pt (Pt–S–Pt 110°). Through its 6 S, Pa shares edges with 4 Pt and 2 Pa, and corners with 2 Pa (Pa–S–Pa 140°). That count leaves out Rb.", "No moments survive from a start with parallel spins.", "The band gap is indirect, from the zone-boundary point k = (0, 1, 0) to the zone-boundary point k = (0.5, 0.5, 0). The least direct gap lies at the zone-boundary point k = (0, 1, 0). Here k is in the reciprocal axes of the conventional cell.", "At its size, the gap in r²SCAN+rVV10 is typically 20 to 40% too narrow, by our tests, and can be under half the real one."]}, "run_times": {"relaxation_and_ground_state": ["The learned potential PET-MAD, first guess at the structure, which DFT may not use (12 atoms): 16 s on 4 vCPUs (AMD EPYC).", "r²SCAN+rVV10 single point, 3 runs (12 atoms): from 10 s (40 k-points) to 17 s (48 k-points, spin-polarised) on 4 vCPUs (AMD EPYC), summing to 39 s.", "r²SCAN+rVV10 single point (12 atoms, 192 k-points): 9 s on 16 vCPUs (AMD EPYC).", "r²SCAN+rVV10 relaxation (12 atoms, 81 k-points, 6 steps): 11 s on 16 vCPUs (AMD EPYC).", "r²SCAN+rVV10 single point with band energies (12 atoms, 96 k-points, bands at 99 k-points): 12 s on 16 vCPUs (AMD EPYC).", "r²SCAN+rVV10 single point with band energies (12 atoms, 96 k-points, bands at 18 k-points): 24 s on 4 vCPUs (AMD EPYC).", "r²SCAN+rVV10+SOC single point with band energies, 2 runs (12 atoms, 40 k-points): 12 s (bands at 12 k-points) and 22 s (with a search for the band edges over many further k-points) on 16 vCPUs (AMD EPYC).", "Together these used 23 vCPU-minutes."]}}